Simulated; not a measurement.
{"formula": "Gd(TeO3)F", "space_group": "P2_1/m", "property": "relaxed structure and formation energy", "method": {"name": "r²SCAN", "program": "dft", "known_error": "On oxides and halides in our tests, it missed measured formation enthalpies by 0.07 eV per atom and volumes by 1% on average. Its competing phases and elements may have used any of our builds. Put on one zero, their energies agreed within 0.13 meV per atom in nine of ten, but about one magnetic run in fifty ended in another state."}, "notes": ["A learned potential took the relaxation's first steps, and DFT finished it. No distortion of lower symmetry was looked for, except any that an order of spins or orbitals brings, so the crystal may be unstable against one.", "The values with spin–orbit coupling rest on a further run, with no atom moved and the spins started along c. All the others leave it out.", "The hull is built from a list of measured and predicted phases of these elements, in the same method. Most of those were relaxed by a learned potential and then loosely by DFT, which in a few left the potential's cell as it was.", "A label such as O1 counts that element's sites, in the structure's order.", "Our list of phases has no other structure of this formula, so none was compared.", "The gap in r²SCAN is typically 20 to 30% too narrow, by our tests.", "r²SCAN can choose the wrong magnetic order, or give one to a crystal that really has none."], "caution": "Some of these results are doubtful; see the notes after them.", "structure": {"cell": {"a": 4.505, "b": 7.191, "c": 6.82, "beta": 94.78}, "sites": [["Gd", "2e", 0.0432, 0.25, 0.1241], ["Te", "2e", 0.7882, 0.25, 0.6399], ["O", "2e", 0.076, 0.25, 0.4631], ["O", "4f", 0.0608, 0.5692, 0.1794], ["F", "2e", 0.5426, 0.25, 0.1358]], "relaxed_in": "r²SCAN", "before_relaxation": {"source": "a calculated one, made by putting other elements into a structure from the Materials Project or the Crystallography Open Database and relaxing it with the learned potential PET-OMat", "space_group": "P2_1/m", "cell": {"a": 4.533, "b": 7.283, "c": 6.873, "beta": 96.09}, "sites": [["Gd", "2e", 0.0404, 0.25, 0.1255], ["Te", "2e", 0.7879, 0.25, 0.637], ["O", "2e", 0.0823, 0.25, 0.4656], ["O", "4f", 0.0647, 0.5692, 0.1777], ["F", "2e", 0.5405, 0.25, 0.139]]}}, "values": {"formation_energy_eV_per_atom": -2.602, "energy_above_hull_meV_per_atom": 37, "cohesive_energy_eV_per_atom": 5.22, "band_gap_eV": 3.56, "gap_is_direct": false, "least_direct_gap_eV": 3.67, "density_g_per_cm3": 5.31, "volume_Å3_per_atom": 18.35, "magnetic_order": "ferromagnetic", "kind_of_order_is_decided_in_this_method": false, "net_moment_μB_per_formula_unit": 7.0, "formation_energy_with_spin_orbit_eV_per_atom": -2.593, "band_gap_with_spin_orbit_eV": 3.55, "dimensions_of_bonding": 3, "is_polar": false, "nearest_neighbours_Å": {"Te–O": 1.84, "Gd–F": 2.24}, "neighbours": {"Gd": "2 F at 2.24 and 2.26 Å and 5 O (1 at 2.30, 2 at 2.33 and 2 at 2.46 Å) [GdF₂O₅ pentagonal bipyramid]", "Te": "3 O (1 at 1.84 and 2 at 1.88 Å) [TeO₃ trigonal pyramid]", "O1": "1 Te at 1.84 Å and 1 Gd at 2.30 Å", "O2": "1 Te at 1.88 Å and 2 Gd at 2.33 and 2.46 Å", "F": "2 Gd at 2.24 and 2.26 Å (176° apart)"}, "shortest_distances_of_other_pairs_Å": {"Gd–Gd": 3.98}, "lowest_mixture_of_other_formulas": [{"formula": "Gd2Te4O11", "space_group": "C2/c", "share_of_atoms": 0.708, "formation_energy_eV_per_atom": -1.962, "structure_is_from": "the Materials Project"}, {"formula": "Gd3O2F5", "space_group": "Pnma", "share_of_atoms": 0.208, "formation_energy_eV_per_atom": -4.234, "structure_is_by_analogy": true}, {"formula": "GdF3", "space_group": "Pnma", "share_of_atoms": 0.083, "formation_energy_eV_per_atom": -4.412, "structure_is_by_analogy": true}], "energy_above_that_mixture_meV_per_atom": 37}, "notes_on_the_results": {"notes": ["The lowest orders that were compared lie within 1 meV per magnetic atom of each other, so in this method the crystal would order only below about 10 K, if at all, unless other pairs of spins couple more strongly.", "Through its 5 O and 2 F, Gd shares edges with 2 Gd and 1 Te, and corners with 2 Gd and 3 Te. Through its 3 O, Te shares an edge with 1 Gd, and corners with 3 Gd.", "The formation energy is relative to ferromagnetic hcp Gd, trigonal Te, O₂ molecules and F₂ molecules.", "The magnetic order is undecided, since the lowest states are too close to rank with confidence.", "The band gap is indirect, from a point near k = (0.49, 0.3, −0.05) to the zone-boundary point k = (0.5, 0, −0.5). Both edges of the gap belong to the majority spin. The least direct gap within one spin lies at a point near k = (0.48, 0, −0.35). Here k is in the reciprocal axes of the conventional cell."]}, "run_times": {"relaxation_and_ground_state": ["r²SCAN single point, 8 runs (spin-polarised): from 12 s (12 atoms, 40 k-points) to 32 s (24 atoms, 20 k-points, light settings) on 4 vCPUs, summing to 3.0 min.", "r²SCAN single point, 10 runs (spin-polarised): from 6 s (24 atoms, 3×3×3 k-mesh, light settings) to 21 s (12 atoms, 200 k-points) on 16 vCPUs, summing to 2.2 min.", "r²SCAN relaxation (12 atoms, 40 k-points, spin-polarised, 7 steps): 12 s on 16 vCPUs (Intel Xeon).", "r²SCAN single point with band energies, 3 runs (12 atoms, 200 k-points, spin-polarised): from 25 s (bands at 109 k-points) to 35 s (bands at 61 k-points) on 16 vCPUs (Intel Xeon), summing to 87 s.", "r²SCAN single point with band energies (12 atoms, 36 k-points, bands at 18 k-points, spin-polarised): 33 s on 4 vCPUs (Intel Xeon).", "r²SCAN+SOC single point with band energies (12 atoms, 36 k-points, bands at 18 k-points): 35 s on 16 vCPUs (Intel Xeon).", "Together these used 84 vCPU-minutes."]}}